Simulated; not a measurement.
{"formula": "LiY(CN2)2", "space_group": "Pbcn", "property": "Seebeck coefficient against doping and temperature", "of": {"carriers": "holes"}, "method": {"name": "Boltzmann equation at a constant relaxation time, on r²SCAN's bands with spin–orbit coupling", "program": "The DFT code and BoltzTraP2 26.3.1", "known_error": "In our only tests with gaps over 1 eV in r²SCAN, on three oxides and TiCoSb, whose gaps reach 2.2 eV, it fell short of all 14 measured coefficients, typically by a third. Our checks add no k-points between the lines that a note describes, so a value can occasionally be off by several times what they show, above all where many bands cross near an edge, as in a supercell."}, "notes": ["Each mass is that of one parabolic band with as many holes and the same conductivity or Seebeck coefficient.", "The values without an axis are for grains of all orientations side by side.", "While one sign of carrier conducts, the coefficient depends on how the relaxation time changes with energy, and not on its length. The second set of values has scattering in proportion to the density of states, which in doped crystals missed measurements by more, nearly always falling short, and sometimes had the wrong sign.", "Doping only moves the Fermi level in the static crystal's bands, which is crude at 10²¹ per cm³. Phonon drag and polarons are left out, and whether the crystal can be so doped or so heated isn't calculated.", "The remaining notes are on the crystal's structure and ground state.", "The gap in r²SCAN is typically 20 to 30% too narrow, by our tests."], "caution": "Some of these results are doubtful; see the notes after them.", "values": {"net_doping_per_cm3": [1e+18, 1e+19, 1e+20, 1e+21], "seebeck_coefficient_microvolt_per_K": {"300 K": [619, 422, 235, 101], "600 K": [743, 545, 350, 175], "900 K": [800, 602, 405, 215]}, "seebeck_coefficient_with_scattering_by_density_of_states_microvolt_per_K": {"300 K": [526, 330, 152, 23], "600 K": [647, 449, 255, 92], "900 K": [719, 521, 325, 146]}, "seebeck_coefficient_by_axis_microvolt_per_K": {"a": {"300 K": [613, 416, 231, 112], "600 K": [754, 556, 361, 191], "900 K": [815, 616, 419, null]}, "b": {"300 K": [613, 417, 232, 90], "600 K": [728, 530, 334, 156], "900 K": [783, 584, 387, 197]}, "c": {"300 K": [633, 435, 244, 98], "600 K": [742, 544, 348, 169], "900 K": [795, 597, 399, 208]}}, "conductivity_over_relaxation_time_1e18_per_ohm_m_s": {"300 K": [0.014, 0.14, 1.4, 11], "600 K": [0.011, 0.11, 1.0, 9.0], "900 K": [0.0083, 0.083, 0.82, 7.6]}, "conductivity_over_relaxation_time_by_axis_1e18_per_ohm_m_s": {"a": {"300 K": [0.018, 0.17, 1.7, 13], "600 K": [0.013, 0.13, 1.3, 12], "900 K": [0.011, 0.11, 1.1, null]}, "b": {"300 K": [0.013, 0.13, 1.3, 9.6], "600 K": [0.0091, 0.091, 0.89, 7.3], "900 K": [0.0066, 0.066, 0.65, 5.8]}, "c": {"300 K": [0.012, 0.12, 1.2, 10], "600 K": [0.0095, 0.095, 0.93, 8.1], "900 K": [0.0073, 0.073, 0.73, 6.6]}}, "fermi_level_below_the_valence_band_top_eV": {"300 K": [-0.11, -0.05, 0.01, 0.11], "600 K": [-0.31, -0.19, -0.07, 0.08], "900 K": [-0.53, -0.35, -0.17, 0.02]}, "conductivity_mass_in_electron_masses": {"300 K": [2.0, 2.0, 2.0, 2.6], "600 K": [2.7, 2.7, 2.7, 3.1], "900 K": [3.4, 3.4, 3.4, 3.7]}, "seebeck_mass_in_electron_masses": {"300 K": [2.6, 2.7, 2.8, 3.7], "600 K": [3.4, 3.5, 3.5, 3.8], "900 K": [3.6, 3.6, 3.6, 3.6]}, "highest_power_factor_over_relaxation_time_1e10_W_per_m_K2_s": {"300 K": 11, "600 K": 28, "900 K": 35}, "doping_at_that_power_factor_per_cm3": {"300 K": 1e+21, "600 K": 1e+21, "900 K": 1e+21}, "seebeck_coefficient_at_that_power_factor_microvolt_per_K": {"300 K": 101, "600 K": 175, "900 K": 215}, "gap_of_these_bands_eV": 4.02}, "structure": {"cell": {"a": 9.826, "b": 7.037, "c": 6.069}, "sites": [["Li", "4c", 0, 0.0999, 0.25], ["Y", "4c", 0, 0.6398, 0.25], ["C", "8d", 0.2465, 0.1105, 0.5788], ["N", "8d", 0.1281, 0.3967, 0.0726], ["N", "8d", 0.1229, 0.1169, 0.5846]], "relaxed_in": "r²SCAN", "starting_structure": "a calculated one from the Materials Project"}, "ground_state": {"method": "r²SCAN", "program": "dft", "energy_above_hull_meV_per_atom": 15, "magnetic_order": "none"}, "notes_on_the_results": {"notes": ["The bands have a gap of 4.02 eV, against a gap of 4.03 eV without spin–orbit coupling.", "Within 0.3 eV of their top, the valence bands have maxima at Γ (one valley), at Γ (one valley, 0.02 eV lower), at a point near k = (0.5, 0.5, 0.38) (2 valleys, 0.21 eV lower), at a point near k = (0.36, 0, 0) (2 valleys, 0.22 eV lower) and further off at other points. Here k is in the reciprocal axes of the conventional cell. Valleys with a barrier of under 15 meV between them count as one. Where two bands cross, the interpolation can make the crossing look like a valley.", "The sums count the calculated bands' states within 1.2 eV of the band edges, with BoltzTraP2's limit on the Fermi function's argument (fd._FD_XMAX) set to 60. For the second set, our script finds the mean squared velocity at each energy in bins of 0.005 meV, on up to eight randomly shifted k-meshes.", "BoltzTraP2 interpolated the bands from 532 k-points that symmetry leaves distinct, and misses further points near the edges by about 2 meV. The crystal's lattice planes lie up to 9.8 Å apart, so each k-point near a band edge was put on a line of 12 across the zone, at right angles to those planes. As a check, the sums were repeated with lines of half as many, and with a Fourier series that is smoother from one line to the next, each time with other random shifts. That changes the given tables of Seebeck coefficients and conductivities by 5% or less, with a coefficient's size taken as at least 86 μV/K and at most 500. Any that it changes by over 5%, or doesn't give, is null, as is an axis's coefficient wherever its conductivity is. So is any mass or power factor that rests on one, or itself changes by over 10%, or whose best doping isn't settled.", "The highest power factor is sought among the dopings of 10¹⁷ to 10²¹ per cm³ that give the coefficient the carriers' own sign, and leave the Fermi level within 0.5 eV of the gap. At 300, 600 and 900 K it is still rising at one of those limits.", "The remaining notes are on the crystal's structure and ground state.", "An estimate puts this formula's other structure higher. It rests on a stored DFT result in the DFT code's r²SCAN+rVV10, shifted by a fit to the scale of the DFT code's r²SCAN. Only the shift depends on a structure that a learned potential relaxed."]}, "run_times": {"this_property": ["r²SCAN+SOC single point with band energies, 3 runs (32 atoms, 24 k-points): from 25 s (bands at 24 k-points) to 67 s (bands at 129 k-points) on 16 vCPUs (AMD EPYC), summing to 2.3 min.", "r²SCAN+SOC single point with band energies, 2 runs (32 atoms, 24 k-points): 8.2 min (bands at 168 k-points) and 25 min (bands at 169 k-points) on 16 vCPUs (Intel Xeon).", "BoltzTraP2, band interpolation and Boltzmann transport, 3 runs (32 atoms, 23 bands): from 46 s to 49 s (both of those: 532 irreducible k-points) on 4 vCPUs (Intel Xeon), summing to 2.4 min.", "BoltzTraP2, band interpolation and search for valleys (32 atoms, 23 bands, 201 irreducible k-points): 3 s on 4 vCPUs (AMD EPYC).", "Together these used 9.7 vCPU-hours."]}}